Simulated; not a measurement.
{"formula": "Al2Se3", "space_group": "Cc", "property": "point defect", "of": {"defect": "Ti on Al's site", "site": ["Al", "4a", 0.0314, 0.2525, 0.5026]}, "method": {"name": "r²SCAN+rVV10 supercell at one k-point, searched from several starting structures in PBEsol, corrected for its size, and set against HSE06's band edges", "program": "VASP 6.6.1, with our DFT code for the band edges and the permittivity, and pydefect 0.10.1 for the correction"}, "notes": ["Charges from +1 to −3 were calculated, in a supercell of 50 atoms whose images lie 10.8 Å apart. There, at one mean-value k-point, away from Γ, VASP relaxed 27 defect structures with PBEsol, and then, with r²SCAN+rVV10, the best at each charge that the defect held. A relaxation stops, often at its first step in the second functional, once it is predicted to gain under 4 meV more in the first or 8 meV in the second, and that gain is counted. One that runs out of steps may have up to 50 meV left. The size correction (after Kumagai and Oba) uses a static permittivity of 7.6 to 8.9 by axis. Of two sites it is on the one that is lowest at a charge of +1, by 0.06 eV in PBEsol. Its other charges were started only there, and on another site its levels may differ.", "Where Ti has a partly filled d or f shell, its levels are less sure, since r²SCAN misplaces such a shell.", "The remaining notes are on the crystal's structure and ground state.", "A crystal with this formula and space group has been made, but this one began from another, predicted structure, and needn't have the same arrangement of atoms.", "The gap in r²SCAN+rVV10 is typically 20 to 30% too narrow, by our tests."], "caution": "Some of these results are doubtful; see the notes after them.", "structure": {"cell": {"a": 6.68, "b": 11.725, "c": 6.656, "beta": 108.64}, "sites": [["Al", "4a", 0, 0.0847, 0], ["Al", "4a", 0.0314, 0.2525, 0.5026], ["Se", "4a", 0.1352, 0.4152, 0.3644], ["Se", "4a", 0.1457, 0.2542, 0.8877], ["Se", "4a", 0.1586, 0.0792, 0.3837]], "relaxed_in": "r²SCAN+rVV10", "starting_structure": "a calculated one from the Alexandria database"}, "values": {"host_band_gap_eV": 2.97, "stable_charges": [1, 0, -1], "transition_levels": [{"charges": "+1/0", "above_valence_band_eV": 1.08, "below_conduction_band_eV": 1.89}, {"charges": "0/-1", "above_valence_band_eV": 2.17, "below_conduction_band_eV": 0.8}], "formation_energy_with_fermi_level_at_valence_band_top_eV": {"+1": 0.1, "0": 1.18, "-1": 3.35, "-2": 6.37, "-3": 9.6}, "formation_energy_with_fermi_level_in_mid_gap_eV": 1.18, "growth_for_these_energies": {"favours_the_defect": "most", "chemical_potentials_from_elements_at_0_K_eV": {"Ti": -1.49, "Al": -0.54}, "in_equilibrium_with": ["solid Ti₂Se₃ from the Materials Project"]}, "unpaired_electrons": {"+1": 0, "0": 1, "-1": 2}, "capture_of_a_carrier": {"charge_before": 1, "captures": "electron", "zero_phonon_line_eV": 1.89, "relaxation_energy_eV": 0.31, "mean_phonon_energy_meV": 33, "huang_rhys_factor": 9.4, "classical_barrier_to_nonradiative_capture_eV": 1.98, "emission_peak_if_radiative_eV": 1.57, "emission_width_at_300_K_eV": 0.32}}, "ground_state": {"method": "r²SCAN+rVV10", "program": "our DFT code", "energy_above_hull_meV_per_atom": 5, "magnetic_order": "none"}, "notes_on_the_results": {"notes": ["Aligned by the mean electrostatic potential, HSE06's valence-band top lies 0.35 eV below r²SCAN+rVV10's, and its conduction-band bottom 0.14 eV above r²SCAN+rVV10's, whose gap is 2.48 eV with the supercell's settings. Unless it is said below, a deep level stays put while those edges move, so its depth changes by that edge's shift.", "At a charge of +1, it has 4 Se at 2.33 to 2.45 Å, where Al had 4 Se at 2.32 to 2.44 Å. At a charge of 0, with one unpaired electron and 89% of the atoms' spin on one Ti, it has 4 Se at 2.40 to 2.52 Å, where Al had 4 Se at 2.32 to 2.44 Å. At a charge of −1, with two unpaired electrons and 92% of the atoms' spin on one Ti, it has 4 Se at 2.48 to 2.59 Å, where Al had 4 Se at 2.32 to 2.44 Å.", "At a charge of +1 the defect can capture an electron from the conduction-band bottom, which frees 1.89 eV. The atoms then move, by 2.7 amu^½ Å in mass-weighted distance, and give 0.31 eV to phonons, so the emission peaks at 1.57 eV. Of that relaxation, 0.10 eV is the correction for the cell's size, mostly for the ions' polarisation beyond it. The motion and its forces are only those within the cell. By the forces that set off that motion, the phonons' mean energy is 33 meV, and so the Huang–Rhys factor is 9.4. That makes the band 0.24 eV wide at half its height in the cold, and 0.32 eV at 300 K. The two states' parabolas cross 2.0 eV up, which is the classical barrier to capture without light. Any error in HSE06's gap passes into these energies. Stiff modes rule the phonons' mean energy, so the Huang–Rhys factor is a lower bound. In our tests in GaN, this method's emission peaks were 0.15 to 0.9 eV too low.", "The size correction reaches 1.6 eV, so the energy at a charge of −3 is less sure. Each charge's spin was chosen at a k-point that splits degenerate levels, and in PBEsol unless another came close there, so a higher one may be the true one. Only the nearest neighbours are listed, so longer bonds may be left out. HSE06 often makes so wide a gap too narrow, by a few tenths of an eV or, in the widest, by over 2 eV, so levels may lie further from one edge or both than is given, and one just inside the true gap may be missed. The edges' error also passes into the formation energies of charged states, and of those with a shallow or localised carrier.", "The remaining notes are on the crystal's structure and ground state.", "The crystal lies 5 meV per atom above another structure of this formula, one built by analogy with a form of GaCrSe₃, in space group Pnma."], "on_the_method": {"known_error": "Twenty donors' levels were 0.15 eV from measured ones on average, but the seven deeper than 0.1 eV were 0.4 off and the worst 1.4; formation energies were 0.5 eV off for Schottky and Frenkel pairs, nearly all in halides, and a like calculation of neutral oxygen vacancies was 0.8 eV off."}}, "run_times": {"this_property": ["Our DFT code, r²SCAN single point, 2 runs (10 atoms): 12 s (36 k-points) and 28 s (180 k-points) on 4 vCPUs (AMD EPYC).", "Our DFT code, r²SCAN single point with band energies (10 atoms, 36 k-points, bands at 97 k-points): 10 s on 16 vCPUs (AMD EPYC).", "Our DFT code, r²SCAN single point with band energies, 2 runs (10 atoms): 12 s (36 k-points, bands at 11 k-points) and 21 s (80 k-points, bands at 4 k-points) on 4 vCPUs.", "Our DFT code, HSE06 single point (10 atoms, 36 k-points): 47 s on 16 vCPUs (Intel Xeon).", "Our DFT code, r²SCAN DFPT Γ-point phonons, permittivity and Born charges with their ground state (10 atoms, 4×4×4 k-mesh, further k-points of its own for the field's response): 72 s on 16 vCPUs (Intel Xeon).", "pydefect, finite-size charge corrections, 30 runs: 2 to 3 s each on 4 vCPUs, summing to 69 s.", "Its runs, timed or not, include those on the perfect crystal, and any on an element, but not those behind its hull of competing phases."]}}